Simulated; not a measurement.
{"property": "adsorption energy", "adsorbate": "COS", "adsorbate_name": "carbonyl sulfide", "adsorbate_formula": "COS", "surface": "bare cubic TaN(100), distorted", "definition": "The energy of the slab with one adsorbate, less those of the relaxed clean slab and the free adsorbate, so that a negative one means binding. It has no zero-point, thermal or spin–orbit term.", "method": "Plane-wave PAW DFT, with a dipole correction and Gaussian smearing of 0.2 eV, extrapolated to none. r²SCAN+rVV10 relaxed the slabs at a cutoff of 570 eV with a Γ-centred 3×3 mesh. rev-vdW-DF2 and vdW-DF2 each relaxed the lowest structure and its references again, with no search of its own (so a looser form may be lower in it) and with the slab scaled to its own lattice, at 510 eV (570 for vdW-DF2). The free adsorbate is in a box, at Γ with 0.01 eV of smearing. The DFT code's cutoffs are the middle of a smooth edge, and its single points have its search for lower electronic states. The slab's runs have no spin.", "slab": "The slab was cut from the bulk crystal, with 3 atomic layers. The lowest is held at the bulk's places. The best arrangements from annealing with the learned potential PET-MAD-S were at most 0.01 eV lower in DFT. Its cell has 48 Ta and 48 N, and one adsorbate on one side, which is 0.65 per nm².", "search": "The learned potential PET-MAD with D3 and another learned potential proposed poses from 208 starts and 24 further moves. DFT took a few steps in 10 trials, and went on to relax 3. The search was for the whole molecule, and didn't look for its reactions, whose products may lie much lower. Starts were put in contact, so a barrier may lie between the gas and a structure here.", "known_errors": "Against 5 measured energies of small molecules on RuO₂, IrO₂ and TiN, r²SCAN+rVV10 failed our check. It missed them by 0.47 eV on average (41% of their mean), mostly binding too strongly. The other methods' errors in the energies were 31% in rev-vdW-DF2, 17% in vdW-DF2 and 36% in RPBE. None of those adsorbates had S. Against the RPA on its own structures, on Cu, Ru, Mo and TiN, r²SCAN+rVV10 bound molecules more strongly by 0.42 eV on average (44%, in 38 cases), and atoms and radicals by 0.45 eV (12%, in 17). rev-vdW-DF2 did so by 21% and 13%. In 70 random cases, two searches that were at least as thorough as this one differed by over 0.05 eV in five (by up to 1.2 eV, or about 50%), and in a sixth only one of them found a minimum with the molecule whole. So a lower structure is missed in a few per cent or more. In 25 cases, 1.3 to 2 times the area moved the energy by 0.02 eV on average (1%), and 0.19 at most. On ten metallic faces two more held layers moved CO's and O's energies by 0.06 eV on average (2%), and by 0.13 at most. ", "notes": ["Real cubic TaN has vacancies. This perfect, thin slab distorts, which lifts one top N in four and lowers the energy by about 0.17 eV for each top Ta. That pattern is this cell's, not a measured one, and an adsorbate can change it.", "The energies here count from a higher, metastable form."], "adsorption_energy_eV": {"r²SCAN+rVV10": -2.81, "rev-vdW-DF2": -2.32, "vdW-DF2": -2.08}, "agreement": "The 3 functionals agree on the sign. They span 0.73 eV, or 26% of r²SCAN+rVV10's value.", "in_r²SCAN+rVV10": {"geometry": {"about": "A bond here is a distance within 0.4 Å of the sum of two covalent radii, or 0.3 Å with H.", "binding": "Its O is bonded to 1 Ta of the surface; its S is bonded to 1 Ta of the surface; its C is bonded to 1 N and 1 Ta of the surface. Within the slab 2 Ta–N bonds opened.", "bonds_to_the_surface": {"adsorbate O (which had bonds to 1 C) to surface Ta (which had 5 N among its neighbours)": {"ang": [1.94], "bond_index_ICOBI": [0.87]}, "adsorbate S (which had bonds to 1 C) to surface Ta (which had 5 N among its neighbours)": {"ang": [2.37], "bond_index_ICOBI": [0.92]}, "adsorbate C (which had bonds to 1 O and 1 S) to surface Ta (which had 5 N among its neighbours)": {"ang": [2.32], "bond_index_ICOBI": [0.41]}, "adsorbate C (which had bonds to 1 O and 1 S) to surface N (which had bonds to 5 Ta)": {"ang": [1.42], "bond_index_ICOBI": [1.07]}}, "height_of_its_lowest_C_over_the_outermost_N_ang": 0.91, "its_most_changed_bonds_free_and_adsorbed_ang": {"C–O": [[1.158, 1.405]], "S–C": [[1.557, 1.793]]}, "angles_free_and_adsorbed_deg": {"at its bonded C": [[180.0], [114.6]]}, "largest_move_in_the_slab_but_for_H_ang": {"N": 1.12}, "shortest_distance_to_its_periodic_images_ang": 9.77}, "parts_of_the_energy_eV": {"straining_the_slab": 2.44, "straining_the_adsorbate": 4.68, "joining_the_two_in_those_shapes": -9.93}, "rVV10's_term_within_the_whole_eV": -0.27, "bader_charges_e": {"net_on_the_adsorbate's_atoms": -1.01, "at_its_closest_bonds_before_and_after": {"adsorbate O (which had bonds to 1 C)": [-1.13, -1.08], "adsorbate S (which had bonds to 1 C)": [0.56, -0.4], "surface Ta (which had 5 N among its neighbours)": [1.81, 1.95], "adsorbate C (which had bonds to 1 O and 1 S)": [0.57, 0.47]}}, "dipole_of_the_free_adsorbate_debye": 0.8, "work_function_clean_and_covered_eV": [3.35, 3.97], "d_band_centre_of_the_clean_site_from_the_fermi_level_eV": {"Ta": 0.54}, "vibrations": {"about": "Harmonic and unscaled. The slab is fixed but for atoms bonded to the adsorbate (unless 6.5 or more times as heavy as their partner), so some modes are partly the slab's. The zero-point change is with all of it fixed. The adsorbed list has only modes with over 12% of their kinetic energy on the adsorbate. Modes against the surface are rough, and those under 100 cm⁻¹ aren't listed.", "free_per_cm": [2116, 891, 528, 527], "adsorbed_per_cm": [1060, 957, 734, 675, 560, 525, 425, 367, 341, 254, 205, 157, 122, 110], "change_of_zero_point_energy_on_adsorption_eV": 0.03}, "other_relaxed_structures": [{"binding": "Its C is bonded to 1 Ta of the surface; its O is bonded to 1 Ta of the surface; its S is bonded to 1 Ta of the surface.", "closest_bonds": ["adsorbate C (which had bonds to 1 O and 1 S) to surface Ta (which had 5 N among its neighbours), 2.19 Å", "adsorbate O (which had bonds to 1 C) to surface Ta (which had 5 N among its neighbours), 2.12 Å"], "energy_from_the_same_zero_eV": -2.34}, {"binding": "It is split into CO (bonded to the surface's Ta) and S (bonded to the surface's Ta). Within the adsorbate 1 S–C bond opened.", "energy_from_the_same_zero_eV": -2.61}], "structure": {"about": "In Å, from the slab's nearest atom, with z along the outward normal.", "cell_ang": [[12.409, 0.0, 0.0], [0.0, 12.409, 0.0], [0.0, 0.0, 22.0]], "adsorbate": ["O -1.92 -1.24 0.69", "C -1.38 0.00 0.33", "S -2.10 1.41 1.17"], "nearest_atoms_of_the_slab": ["N 0.00 0.00 0.00", "Ta -2.30 -1.43 -1.20", "Ta -2.31 1.49 -1.19", "N -0.75 -3.09 -1.21", "Ta 0.69 1.44 -1.32", "Ta 0.72 -1.43 -1.33", "N -3.99 0.02 -1.33", "N -0.72 3.12 -1.22", "N -3.87 -3.08 -1.32", "N -3.89 3.14 -1.33", "Ta -0.79 0.02 -3.24"]}}, "as_the_other_functionals_relaxed_it": {"rev-vdW-DF2": {"lattice_longer_by_percent": 0.4, "binding": "Its O is bonded to 1 Ta of the surface; its S is bonded to 1 Ta of the surface; its C is bonded to 1 N and 1 Ta of the surface. Within the slab 3 Ta–N bonds opened.", "bond_from_its_O_to_Ta_ang": 1.95}, "vdW-DF2": {"lattice_longer_by_percent": 2.9, "bond_from_its_O_to_Ta_ang": 1.97}}, "orbital_levels_from_the_vacuum_eV": {"about": "An empty level within 1.2 eV of the vacuum is left out.", "r²SCAN+rVV10": {"free_adsorbate": {"highest_filled": -7.72, "lowest_empty": -1.66}}}, "runs_below": "They are those on the slab with its adsorbate, and any that ran out of memory. The references' had like inputs, and are left out with their warnings. The first steps were stopped after six on purpose, which the DFT code can call a failure.", "run_times": ["run in the DFT code that needed more memory, 15 runs: 120 to 1,050 s each on 8 vCPUs (AMD EPYC, Intel Xeon).", "relaxations with a learned potential, and not DFT (99 atoms): 35 s on one shared H100.", "search for poses with the learned potential PET-MAD-S 1.6.0 and D3 (99 atoms): 686 s on 16 vCPUs (Intel Xeon).", "r²SCAN+rVV10 first steps from several poses in the DFT code, 3 runs (99 atoms): 800 to 2,629 s each on 16 vCPUs (AMD EPYC, Intel Xeon).", "r²SCAN+rVV10 relaxation, 3 runs (99 atoms): 660 to 1,291 s each on 16 vCPUs (AMD EPYC, Intel Xeon).", "r²SCAN+rVV10 forces at displaced structures, for vibrations, in the DFT code (99 atoms): 4,242 s on 16 vCPUs (AMD EPYC).", "r²SCAN+rVV10 single point, 3 runs (99 atoms): 503 to 856 s each on 16 vCPUs (AMD EPYC).", "rev-vdW-DF2 relaxation (99 atoms): 348 s on 16 vCPUs (AMD EPYC).", "rev-vdW-DF2 single point (99 atoms): 643 s on 16 vCPUs (Intel Xeon).", "vdW-DF2 relaxation (99 atoms): 635 s on 16 vCPUs (Intel Xeon).", "vdW-DF2 single point (99 atoms): 191 s on 16 vCPUs (AMD EPYC)."]}